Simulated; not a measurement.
{"fragment": "Ir(acac)(CO)2", "formula": "IrC7H7O4", "covered_by": "Si*, 12 in the cell, or 7.4 a nm²", "abbreviations": {"acac": "acetylacetonate, C5H7O2"}, "face": "Ir(111)", "about": "Part of a network of reactions for the thermal atomic layer deposition of Ir on itself. The slab was cut from the crystal at rev-vdW-DF2's lattice (a = 3.859 Å), and is 11.1 Å thick, with its lowest 67% of atoms held. In rev-vdW-DF2's tests of this slab with Cl, CO and an adatom, a finer k-mesh than the energies' moved an energy of adsorption by up to 0.02 eV (1.0%), a wider cell (where the site was the same) by 0.05 eV (2.3%), and more held layers by 0.06 eV (2.9%), where the percentages are of those energies' mean size.", "method": "Plane-wave PAW DFT in our DFT code. rev-vdW-DF2 made the structures and vibrations, from starts that learned potentials proposed, and r²SCAN+rVV10, optB88-vdW and RPBE are single points on those structures. optB88-vdW is close kin to rev-vdW-DF2, so their agreement shows little. RPBE has no dispersion, so it binds large fragments too weakly, to the slab and to each other. A star marks what is adsorbed. Energies are electronic, with no zero-point energy unless they say so. PET-MAD ran with D3 dispersion. The slab is Ir150, with its lowest 100 atoms held, in a cell of 1.61 nm² by 30 Å, with a dipole correction. Its k-mesh is 2×2 shifted for structures and 3×3 shifted for energies, which are extrapolated from a Gaussian smearing of 0.2 eV. Each energy had a search for lower electronic states. rev-vdW-DF2's also tested for a magnet, and the other methods have spin only where it found one. In a bond or a structure the slab's atoms are marked (s) and the layer's (l), and z is from the slab's highest atom under the layer alone. Atoms count as bonded within 1.22 times the sum of their covalent radii plus 0.1 Å, and hollows of different stacking aren't told apart. Wavenumbers are with the slab held still, so by the reduced mass the stretch of a bond to one of its atoms is too low, by up to about half where that atom is much the lighter. The layer is held still too, so the stretch of a heavy atom's bond to one of its light atoms can be several times too low. The layer serves as the surface. Its atoms stay near their places in the lowest arrangement found in which all touch the slab, and none of the slab's moves by over about 1.8 Å. Each energy is taken against that layer alone. Whatever the equation names is added to the whole layer. Whether such a layer would form, or last at a process's temperature, isn't tested here.", "the_layer_alone_in_rev-vdW-DF2": {"copies_by_their_bonds": {"Si to 3 Ir": 12}, "contacts_of_bonding_length_between_copies": {"Si–Si": 10}}, "known_errors": ["Against 9 binding energies of H, O and small molecules on Ru, Rh and Ir, derived from measurements, the mean absolute error was 0.33 eV (29% of the mean size) in rev-vdW-DF2, 0.49 (43%) in r²SCAN+rVV10, 0.33 (29%) in optB88-vdW and 0.29 (25%) in RPBE. In rev-vdW-DF2, all of them were too strong. RPBE's error is mostly that of NH₃ and two alkanes, which it binds too weakly or not at all. In rev-vdW-DF2, 7 differences between them of over 0.2 eV (0.61 on average) were 25% off, and 100% had the right sign. So rev-vdW-DF2 missed our pass mark (0.2 eV and 25%, with differences under 50% off and 85% right in sign). Trends between faces are barely tested. No measured case had a halogen, a precursor or a large ligand, or was on Mo or a compound.", "In all 26 whole reactions that were checked against tabulated enthalpies (of metal halides, carbonyls and RuO₄), all four methods put the way from the gaseous precursor to the film too far uphill, by a mean 1.6 to 1.9 eV a molecule (47% to 57% of the mean size). Their spread doesn't show this error, and how it's shared among the steps is unknown.", "That check is of clean faces. Among spectators only two values were checked, water's binding among O on Ru and CO's barrier to burning among O on Rh (with 0.44 of a layer, against the measured 0.5), and the mean absolute error was 0.18 eV (20% of the mean size) in rev-vdW-DF2, 0.33 (37%) in r²SCAN+rVV10, 0.18 (21%) in optB88-vdW and 0.27 (30%) in RPBE. These are too few for a pass.", "A lower arrangement may exist. A fragment that is no step's reactant has seldom had such a start.", "Of 161 random states and tops on covered faces, a search twice as long from another seed found one lower by over 0.1 eV for 29 (18%), by 1.12 eV at most, and only a higher one for 25. It found one for 1 of the 2 that had none.", "In 14 random cases with no spin in the narrower cells, VASP's r²SCAN+rVV10 gave the saddles' heights over their two ends within 0.008 eV of this program's on average (1.0% of their mean size), and 0.04 eV at worst."], "search": "The learned potential PET-MAD relaxed 112 starts, and then 96 changes to the lowest. The starts brought the free molecule down onto the layer, and as that could bond its centre to the surface, 72 more were docked. Another learned potential relaxed the lowest again, with more starts. DFT relaxed 4 of the proposed structures.", "reaction": "Ir(acac)(CO)2(g) → Ir(acac)(CO)2*", "its_energy_eV": {"covered": {"rev-vdW-DF2": -2.05, "r²SCAN+rVV10": -2.79, "optB88-vdW": -2.04, "RPBE": -0.4, "range": "2.39 eV, 131% of their mean size (0.75 eV without RPBE)", "signs": "agree"}, "clean": {"rev-vdW-DF2": -2.99, "r²SCAN+rVV10": -3.57, "optB88-vdW": -3.0, "RPBE": -0.96}}, "rise_from_the_clean_face_eV": {"rev-vdW-DF2": 0.94, "r²SCAN+rVV10": 0.78, "optB88-vdW": 0.96, "RPBE": 0.56, "range": "0.40 eV, 49% of their mean size (0.18 eV without RPBE)", "signs": "agree"}, "in_rev-vdW-DF2": {"bonded": "Ir to 2 Si; C to 1 Si (×2)", "bonded_on_the_clean_face": "Ir to 3 Ir; C to 1 Ir (×2)", "bonds_to_the_slab_Å": {"Ir1–Si(l)": [2.41, 2.47], "C6–Si(l)": [2.06], "C8–Si(l)": [1.95]}, "own_bonds_Å": {"C2–C6": 1.53, "Ir1–O7": 2.11, "C6–O7": 1.38, "C6–C8": 1.55, "C8–C10": 1.48, "C10–C11": 1.5, "Ir1–O15": 2.3, "C10–O15": 1.25, "Ir1–C16": 1.86, "C16–O17": 1.15, "Ir1–C18": 1.96, "C18–O19": 1.15}, "bader_charge_e": -1.38, "bader_charges_e": {"Ir1": 0.32, "C2": 0.02, "C6": 0.16, "O7": -1.06, "C8": -0.6, "C10": 0.86, "C11": -0.0, "O15": -1.09, "C16": 0.97, "O17": -1.1, "C18": 1.02, "O19": -1.09}, "work_function_eV": {"the_layer_alone": 5.2, "with_it": 4.38}, "structure_Å": "Ir1 0.00 0.00 3.69; C2 2.78 -2.67 4.75; H3 2.22 -2.33 5.63; H4 3.05 -3.72 4.88; H5 3.70 -2.07 4.67; C6 1.94 -2.46 3.49; O7 1.71 -1.13 3.20; C8 0.67 -3.36 3.49; H9 0.94 -4.42 3.60; C10 -0.37 -3.02 4.49; C11 -1.20 -4.15 5.03; H12 -1.66 -4.70 4.19; H13 -0.56 -4.88 5.55; H14 -1.98 -3.78 5.71; O15 -0.62 -1.86 4.89; C16 -1.54 0.94 4.14; O17 -2.50 1.48 4.47; C18 1.24 0.91 4.91; O19 1.97 1.56 5.50; Si(l) -1.22 -0.85 1.72; Si(l) 0.35 1.35 1.72; Si(l) 2.92 -3.04 1.77; Si(l) 0.07 -3.31 1.64"}, "run_times": ["a search for a fragment's layers with the learned potential PET-MAD (179 atoms): 1,794 s on 16 vCPUs (AMD EPYC).", "anneals by molecular dynamics, and relaxations with a learned potential, and not DFT (162 atoms): 103 s on one shared H100.", "relaxations with a learned potential, and not DFT, 2 runs (162 to 181 atoms): 1 to 61 s each on one shared H100.", "rev-vdW-DF2 relaxation of a slab in our DFT code, 8 runs (162 to 181 atoms): 174 to 1,549 s each on 16 vCPUs (AMD EPYC, Intel Xeon).", "a run of our DFT code that needed more memory, 3 runs (162 to 181 atoms): 248 to 461 s each on 16 vCPUs (AMD EPYC, Intel Xeon).", "rev-vdW-DF2 single point on a slab in our DFT code, with a search for lower electronic states, 3 runs (162 to 181 atoms): 625 to 1,292 s each on 32 vCPUs (AMD EPYC, Intel Xeon).", "a search for a fragment's poses with the learned potential PET-MAD (181 atoms): 5,203 s on 16 vCPUs (AMD EPYC).", "r²SCAN+rVV10 single point on a slab in our DFT code, with a search for lower electronic states, 2 runs (162 to 181 atoms): 712 to 1,516 s each on 16 vCPUs (AMD EPYC, Intel Xeon).", "optB88-vdW single point on a slab in our DFT code, with a search for lower electronic states, 2 runs (162 to 181 atoms): 249 to 305 s each on 16 vCPUs (AMD EPYC).", "RPBE single point on a slab in our DFT code, with a search for lower electronic states, 2 runs (162 to 181 atoms): 132 to 246 s each on 16 vCPUs (AMD EPYC).", "rev-vdW-DF2 single point on a slab in our DFT code, with a search for lower electronic states (162 atoms): 105 s on 16 vCPUs (AMD EPYC).", "rev-vdW-DF2 force constants of an adsorbate by finite differences in our DFT code, 4 runs (181 atoms): 1,608 to 3,636 s each on 16 vCPUs (AMD EPYC, Intel Xeon)."]}